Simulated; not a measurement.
{"formula": "Fe3Co5", "space_group": "Im-3m", "property": "magnetic moments under pressure", "method": {"name": "r²SCAN, from cells of slightly less and more volume with the shape and atoms relaxed, at 0 K", "program": "dft", "known_error": "In our tests of r²SCAN on three strongly magnetic metals, the net moment's fall with pressure was within 12% of the measured one in two of them, but three times too small in YFe₂, and in 29 crystals whose d ln m/d ln V was 1 or more, another meta-GGA found no magnetic order in half, and typically differed by a factor of two in the rest."}, "notes": ["The remaining notes are on the crystal's structure and ground state.", "r²SCAN puts the magnetic metals Cr, Fe and Co too low in energy beside many of their compounds, so one that has been made can seem unstable, most of all where that element is among its competing phases.", "r²SCAN can give a metal moments that are too large, or that the real one lacks, and can choose the wrong order."], "values": {"log_moment_slope_with_log_volume": 0.3, "hydrostatic_bulk_modulus_GPa": 210}, "structure": {"cell": {"a": 5.654}, "sites": [["Fe", "6b", 0, 0.5, 0.5], ["Co", "2a", 0, 0, 0], ["Co", "8c", 0.25, 0.25, 0.25]], "relaxed_in": "r²SCAN", "starting_structure": "a calculated one from the Alexandria database"}, "ground_state": {"method": "r²SCAN", "program": "dft", "energy_above_hull_meV_per_atom": 12, "magnetic_order": "ferromagnetic"}, "notes_on_the_results": {"notes": ["With 2% less and more volume (steps of 0.02 in ln V), and the shape and atoms relaxed, in the same magnetic order, the pressure changes by +4.36 and −4.04 GPa, which is a bulk modulus of 210 GPa.", "The integral of the spin density's size, which is 2.54 μB per atom, changes by −0.63% when squeezed and by +0.55% when stretched, so d ln m/d ln V is 0.30. The net moment changes by −0.063 and +0.037 μB per formula unit."]}, "run_times": {"this_property": ["r²SCAN relaxation in a fixed cell, 3 runs (8 atoms, 10×10×10 k-mesh, spin-polarised, 1 step): 8 to 11 s each on 16 vCPUs (AMD EPYC), summing to 29 s."]}}